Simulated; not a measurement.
{"formula": "AgMgF3", "space_group": "R-3c", "property": "surface energy and band edges", "of": {"face": "(1 0 -1 4)", "termination": "F, with AgMgF at 1.21 Å beneath it as cut"}, "method": {"name": "r²SCAN on a slab, with HSE06 for the band edges that are marked so", "program": "dft", "known_error": "In our tests on ten faces, ionisation energies were on average 0.4 eV off in HSE06 and 0.8 in r²SCAN, and up to 1.1 and 1.7 too low (MgO), and seven faces' affinities 0.3 and 0.4 eV off on average, and up to 0.9 and 1.2; the surface energy is untested."}, "notes": ["The band edges are the crystal's own, and leave out the face's states in the gap.", "The cut breaks 18.5 Ag–F (2.78 Å) and 9.3 Mg–F (1.98 Å) bonds per nm², for the two new faces together.", "The slab is bare and stoichiometric. A learned potential (PET-OMat) chose its cut and starting positions, from which r²SCAN relaxed it, with its middle held. A reconstruction may have been missed.", "The remaining notes are on the crystal's structure and ground state.", "r²SCAN puts Cu's and Ag's filled d levels too high, so such a compound's gap is typically 1 to 2 eV too narrow, and can close."], "caution": "Some of these results are doubtful; see the notes after them.", "structure": {"cell": {"a": 5.527, "c": 13.507}, "sites": [["Ag", "6a", 0, 0, 0.25], ["Mg", "6b", 0, 0, 0], ["F", "18e", 0.4398, 0, 0.25]], "relaxed_in": "r²SCAN", "starting_structure": "a calculated one from the Materials Project", "slab": {"atoms": 60, "thickness_A": 16.6, "surface_cell": {"a": 5.53, "b": 7.81, "gamma": 90.0}}}, "values": {"surface_energy_J_per_m2": 0.71, "ionisation_energy_eV": 7.04, "electron_affinity_eV": 4.28, "ionisation_energy_hse06_eV": 8.12, "electron_affinity_hse06_eV": 3.84, "gap_at_face_eV": 2.43, "filled_surface_states_above_valence_top_eV": 0.33, "tensile_surface_stress_averaged_over_directions_N_per_m": 0.9, "outer_atoms_move_out_from_slab_middle_A": {"F": -0.27}}, "ground_state": {"method": "r²SCAN", "program": "dft", "energy_above_hull_meV_per_atom": 0, "magnetic_order": "none"}, "notes_on_the_results": {"notes": ["The surface stress isn't converged with thickness: a thinner slab gives 0.6 N/m.", "The remaining notes are on the crystal's structure and ground state.", "Learned potentials relaxed some other structures of this formula and put them higher, and DFT didn't calculate them, so one may still be lower."]}, "run_times": {"this_property": ["The learned potential PET-OMat, first guess at the structure, which DFT may not use (10 atoms): 6 s on 4 vCPUs (AMD EPYC).", "The learned potential PET-OMat, screening and relaxations of candidate slabs, 3 runs (at most 128 atoms): from 83 s (1 face) to 6.8 min (13 faces) on 16 vCPUs (AMD EPYC), summing to 10 min.", "r²SCAN relaxation in a fixed cell, 2 runs (40 atoms, 9 k-points, cell with vacuum): 12 s (5 steps) and 17 s (6 steps) on 16 vCPUs (AMD EPYC).", "r²SCAN relaxation in a fixed cell (30 atoms, 9 k-points, cell with vacuum, 5 steps): 35 s on 4 vCPUs (Intel Xeon 6975P-C).", "r²SCAN single point, 6 runs: from 7 s (10 atoms, 108 k-points) to 25 s (40 atoms, 12 k-points, cell with vacuum) on 4 vCPUs, summing to 97 s.", "r²SCAN relaxation in a fixed cell, 3 runs (9 k-points, cell with vacuum): from 15 s (50 atoms, 5 steps) to 31 s (60 atoms, 5 steps) on 16 vCPUs (AMD EPYC), summing to 70 s.", "r²SCAN single point, 4 runs (cell with vacuum): from 20 s (60 atoms, 12 k-points) to 25 s (50 atoms, 16 k-points) on 16 vCPUs (AMD EPYC), summing to 87 s.", "r²SCAN single point, 3 runs (cell with vacuum): from 20 s (30 atoms, 9 k-points) to 24 s (40 atoms, 6 k-points) on 4 vCPUs (AMD EPYC), summing to 64 s.", "r²SCAN single point with band energies, 3 runs (cell with vacuum): from 35 s (60 atoms, 12 k-points, bands at 22 k-points) to 46 s (50 atoms, 16 k-points, bands at 28 k-points) on 16 vCPUs (AMD EPYC), summing to 2.1 min.", "r²SCAN single point with band energies (10 atoms, 4×4×4 k-mesh, bands at 1 k-point): 7 s on 4 vCPUs (AMD EPYC).", "HSE06 single point with band energies (10 atoms, 4×4×4 k-mesh, bands at 1 k-point): 11 s on 16 vCPUs (Intel Xeon).", "HSE06 single point, 3 runs (cell with vacuum): from 40 s (30 atoms, 9 k-points) to 62 s (40 atoms, 6 k-points) on 16 vCPUs (AMD EPYC), summing to 2.4 min.", "Together these used 5.0 vCPU-hours.", "These runs were for 3 cuts of its faces together."]}}